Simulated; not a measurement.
{"formula": "Mg2ZnMnO4", "space_group": "I-42m", "property": "lattice thermal conductivity", "of": {"temperature_K": 300}, "method": {"name": "the phonons' Boltzmann equation with three-phonon, four-phonon and isotope scattering but none by spins, and wave-like tunnelling between branches, on forces from r²SCAN+U", "program": "The DFT code, phono3py 4.13 and FourPhonon 1.3, with our own scripts for the force constants", "known_error": "In our test of r²SCAN near 300 K on 44 crystals that are bonded in three dimensions, it lay typically 13% above single crystals' measured values and 50% above polycrystals', and one in ten was off by a factor of 2. None of those was a metal or a magnet, or held hydrogen."}, "notes": ["Mg and Zn are ordered here on sites with like surroundings, over which a real sample may mix them at random. The conductivity is the ordered model's. Scattering by disorder is left out, so the disordered alloy's may be several times lower, above all where it mixes unlike masses.", "The conductivity is a mean over directions, for the perfect lattice as it is at 0 K, whether or not that survives to this temperature.", "The force constants were fitted to the forces in 68 randomly displaced supercells, with Born charges found by perturbation theory with PBEsol+U, on the crystal as relaxed in that, with a U of 3.9 eV on Mn.", "The strongest bonds set the cubic forces' share, which says little of a loosely held atom.", "The carriers' medians are weighted by the heat that each mode carries, and that of the free path needn't be the product of the other two. These medians follow whichever modes still carry the heat, so more scattering can raise them.", "Branches are counted from the lowest at each wavevector.", "The phonons' mesh has 1,210 wavevectors, and a listed mode's share of the heat is that of all its equivalent wavevectors together. The modes nearest Γ also stand for the longer waves that the mesh misses, so their shares, and those of the lowest frequencies, depend on the mesh.", "Tunnelling between branches is in the conductivity, and is left out of the shares of the heat and of the medians.", "The grains' walls are taken to scatter every phonon. The values by axis within one grain include tunnelling.", "The heat capacity and the diffusivity too are the vibrations' alone.", "Wavevectors q are in the reciprocal axes of the conventional cell.", "The remaining notes are on the crystal's structure and ground state.", "In our tests on oxides of divalent Mn or Ni, the gap in r²SCAN with a U was mostly too narrow, by up to 1.8 eV.", "r²SCAN+U can choose the wrong magnetic order, or give one to a crystal that really has none."], "values": {"conductivity_W_per_m_K": 38, "conductivity_by_axis_W_per_m_K": {"a": 41, "b": 41, "c": 30}, "isotopically_pure_conductivity_W_per_m_K": 40, "conductivity_in_100_nm_grains_W_per_m_K": 20, "conductivity_by_axis_within_one_100_nm_grain_W_per_m_K": {"a": 22, "b": 22, "c": 14}, "frequency_below_which_heat_is_carried_in_100_nm_grains_cm-1": {"50%": 122, "90%": 256}, "percent_of_heat_by_the_lowest_three_branches_in_100_nm_grains": 54, "lattice_thermal_diffusivity_mm2_per_s": 14, "isochoric_heat_capacity_MJ_per_m3_K": 2.61, "heat_carriers": {"median_free_path_nm": 86, "median_speed_km_per_s": 3.8, "median_lifetime_ps": 22, "percent_of_heat_capacity_that_carries_half_the_heat": 2.2}, "frequency_below_which_heat_is_carried_cm-1": {"50%": 89, "90%": 226}, "percent_of_heat_by_frequency_cm-1": {"0 to 50": 21, "50 to 100": 37, "100 to 150": 17, "150 to 200": 9, "200 to 250": 10, "250 to 300": 3, "over 300": 3}, "percent_of_heat_by_branch": {"1": 24, "2": 27, "3": 21, "4": 4, "5": 3, "6": 1, "7 to 24": 21}, "modes_that_carry_the_most_heat": [{"branch": 3, "at": "q = (1/11, 0, 1/5)", "equivalent_wavevectors": 8, "frequency_cm-1": 67, "speed_km_per_s": 6.7, "lifetime_ps": 70, "percent_of_heat": 3.8}, {"branch": 2, "at": "q = (1/11, 0, 0)", "equivalent_wavevectors": 4, "frequency_cm-1": 25, "speed_km_per_s": 3.7, "lifetime_ps": 360, "percent_of_heat": 3.2}, {"branch": 3, "at": "q = (1/11, 0, 0)", "equivalent_wavevectors": 4, "frequency_cm-1": 41, "speed_km_per_s": 6.2, "lifetime_ps": 98, "percent_of_heat": 2.5}, {"branch": 1, "at": "q = (1/11, 0, 0)", "equivalent_wavevectors": 4, "frequency_cm-1": 23, "speed_km_per_s": 3.8, "lifetime_ps": 270, "percent_of_heat": 2.5}, {"branch": 3, "at": "q = (1/11, 1/11, 0)", "equivalent_wavevectors": 4, "frequency_cm-1": 64, "speed_km_per_s": 6.6, "lifetime_ps": 83, "percent_of_heat": 2.1}, {"branch": 2, "at": "q = (1/11, 0, 1/5)", "equivalent_wavevectors": 8, "frequency_cm-1": 45, "speed_km_per_s": 4.3, "lifetime_ps": 75, "percent_of_heat": 1.7}, {"branch": 3, "at": "q = (0, 0, 1/5)", "equivalent_wavevectors": 2, "frequency_cm-1": 46, "speed_km_per_s": 6.2, "lifetime_ps": 110, "percent_of_heat": 1.6}, {"branch": 3, "at": "q = (1/11, 1/11, 1/5)", "equivalent_wavevectors": 8, "frequency_cm-1": 89, "speed_km_per_s": 7.0, "lifetime_ps": 31, "percent_of_heat": 1.6}], "heat_capacity_weighted_anharmonic_linewidth_percent_of_frequency": 0.78, "cubic_forces_at_classical_thermal_displacements_percent_of_harmonic": 20, "four_phonon_percent_of_heat_carrying_phonons_scattering": 7, "tunnelling_percent_of_conductivity": 1}, "structure": {"cell": {"a": 4.617, "c": 9.164}, "sites": [["Mg", "4d", 0, 0.5, 0.25], ["Zn", "2a", 0, 0, 0], ["Mn", "2b", 0, 0, 0.5], ["O", "8i", 0.2429, 0.2429, 0.1294]], "relaxed_in": "r²SCAN+U (U = 1.7 eV on Mn)", "starting_structure": "a calculated one from the Alexandria database"}, "ground_state": {"method": "r²SCAN+U", "program": "dft", "energy_above_hull_meV_per_atom": 82, "magnetic_order": "antiferromagnetic"}, "notes_on_the_results": {"notes": ["The forces are those of the antiferromagnetic state that was calculated, at 0 K. Its spins then have less symmetry than the crystal, so the fit averages the force constants over their domains, and misses the harmonic forces by 0.8%. Heat that the spins carry is left out, and so is their scattering of phonons. That scattering would lower the lattice's part, above all where the spins are disordered. In our test at 300 K, MnF₂, MnO and MnTe, and NiO and Fe₂O₃ with a U, came out at 0.7 to 1.4 times their measured conductivities, but Cr₂O₃ at 3.4 times.", "The conductivity would be 8% higher without four-phonon scattering, and 4% lower in the relaxation-time approximation.", "Our own correction for the longest sound waves, which phono3py's mesh samples poorly, gives 10% of the conductivity.", "By the fitted force constants, the lowest optical mode at Γ is 166 cm⁻¹, moving the atoms mostly along c, with 48% of its kinetic energy on Mn and 46% on Zn; and the lowest mode of the waves that double the cell, at q = (1/2, 1/2, 0), is 99 cm⁻¹, moving the atoms mostly perpendicular to c, with 47% of its kinetic energy on Zn, 38% on Mn and 15% on O. A mode can be low because its atoms are heavy, so these shares needn't show which atom is held most loosely.", "A separate calculation of its harmonic spectrum, by frozen waves, found no imaginary mode at its own wavevectors."]}, "run_times": {"this_property": ["Drawing of randomly displaced supercells: 2 s on 4 vCPUs (AMD EPYC).", "r²SCAN+U single point, 72 runs (spin-polarised): from 8 s (48 atoms, 12 k-points) to 2.0 min (80 atoms, 18 k-points) on 16 vCPUs, summing to 37 min.", "PBEsol+U single point, 2 runs (16 atoms, spin-polarised): 19 s (48 k-points) and 33 s (192 k-points) on 4 vCPUs (Intel Xeon).", "PBEsol+U relaxation (16 atoms, 48 k-points, spin-polarised, 5 steps): 42 s on 4 vCPUs (Intel Xeon).", "PBEsol+U single point with band energies (16 atoms, 192 k-points, bands at 76 k-points, spin-polarised): 23 s on 16 vCPUs (Intel Xeon).", "PBEsol+U single point with band energies (16 atoms, 192 k-points, bands at 4 k-points, spin-polarised): 51 s on 4 vCPUs (Intel Xeon).", "PBEsol+U DFPT permittivity and Born charges with their ground state (16 atoms, 128 k-points, further k-points of its own for the field's response, spin-polarised): 75 s on 16 vCPUs (Intel Xeon).", "phono3py and FourPhonon, phonon Boltzmann transport with three-phonon scattering and randomly sampled four-phonon processes, after a fit of force constants to given forces (8 atoms, 1,210 three-phonon q-points): 4.1 min on 16 vCPUs (AMD EPYC).", "Together these used 12 vCPU-hours."]}}